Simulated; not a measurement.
{"step": "RhCl(CO)2* → Rh(CO)2* + Cl*", "covered_by": "Cl*, 6 in the cell, or 5.6 a nm²", "face": "Rh(211)", "about": "Part of a network of reactions for the thermal atomic layer deposition of Rh on itself. The slab was cut from the crystal at rev-vdW-DF2's lattice (a = 3.811 Å), and is 8.4 Å thick, with its lowest 50% of atoms held. It has (111) terraces three atoms wide, between (100) steps. In rev-vdW-DF2's tests of this slab with Cl, CO and an adatom, a finer k-mesh than the energies' moved an energy of adsorption by up to 0.02 eV (1.3%), a wider cell (where the site was the same) by 0.006 eV (0.4%), and more held layers by 0.03 eV (1.7%), where the percentages are of those energies' mean size. The clean slab has no moment in rev-vdW-DF2, but r²SCAN+rVV10 has a magnetic state that is 2 meV an atom lower, which isn't used.", "method": "Plane-wave PAW DFT in our DFT code. rev-vdW-DF2 made the structures and vibrations, from starts that learned potentials proposed, and r²SCAN+rVV10, optB88-vdW and RPBE are single points on those structures. optB88-vdW is close kin to rev-vdW-DF2, so their agreement shows little. RPBE has no dispersion, so it binds large fragments too weakly, to the slab and to each other. A star marks what is adsorbed. Energies are electronic, with no zero-point energy unless they say so. PET-MAD ran with D3 dispersion. The slab is Rh72, with its lowest 36 atoms held, in a cell of 1.07 nm² by 25 Å, with a dipole correction. Its k-mesh is 2×2 shifted for structures and 3×3 for energies, which are extrapolated from a Gaussian smearing of 0.2 eV. Each energy had a search for lower electronic states. rev-vdW-DF2's also tested for a magnet, and the other methods have spin only where it found one. In a bond or a structure the slab's atoms are marked (s) and the layer's (l), and z is from the slab's highest atom under the layer alone. Atoms count as bonded within 1.22 times the sum of their covalent radii plus 0.1 Å, and hollows of different stacking aren't told apart. Wavenumbers are with the slab held still, so by the reduced mass the stretch of a bond to one of its atoms is too low, by up to about half where that atom is much the lighter. The layer is held still too, so the stretch of a heavy atom's bond to one of its light atoms can be several times too low. The layer's copies are spectators, and whatever the equation names is added to them. Every structure has that same count, which stay whole on the slab but are arranged anew, and its energy is taken against the layer alone, as its own search arranged it, which needn't be the lowest way. What is added can squeeze the spectators into the rest of a small cell, which can cost more than on a wide face at this coverage. Only a metal atom that is added, bare or in a complex, may bond to spectators, and not if one of its ligands is their like. Any other bond to one counts as another species, and so as another step. Whether such a layer would form, or last at a process's temperature, isn't tested here. Each reactant and product is at its lowest found, in a cell of its own with the whole layer. But RhCl(CO)2* was sought by landing the free molecule, so a lower form may lie behind a barrier. A path may pass through such a form, and the values still count from the given one.", "the_layer_alone_in_rev-vdW-DF2": {"copies_by_their_bonds": {"Cl to 3 Rh": 3, "Cl to 2 Rh": 3}}, "search": "The learned potential PET-MAD began 18 scans and 40 guesses with the bonds half made, tried tops in 64 further arrangements of the spectators, and refined the lowest. DFT tried 2 of its lowest paths, and a lower one may exist. Moves between sites, of the spectators too, are taken to be faster than the step.", "known_errors": ["Against 15 barriers of small molecules on Ru, Rh, Ir and NiAl, derived from measurements (three are those of functionals that match molecular beams, one of them RPBE), the mean absolute error was 0.41 eV (46% of the mean size) in rev-vdW-DF2, 0.50 (55%) in r²SCAN+rVV10, 0.35 (39%) in optB88-vdW and 0.16 (18%) in RPBE. On average rev-vdW-DF2 put the 7 from the gas 0.56 eV (77%) too low, the 5 splittings on the surface 0.29 eV (31%) too low and the 3 recombinations 0.28 eV (22%) too high. In rev-vdW-DF2, 29 differences between them of over 0.2 eV (0.87 on average) were 58% off, and 86% had the right sign. So rev-vdW-DF2 missed our pass mark (0.2 eV and 25%, with differences under 50% off and 85% right in sign). RPBE met it. Trends between faces are barely tested. No measured case had a halogen, a precursor or a large ligand, or was on Mo or a silicide.", "In all 26 whole reactions that were checked against tabulated enthalpies (of metal halides, carbonyls and RuO₄), all four methods put the way from the gaseous precursor to the film too far uphill, by a mean 1.6 to 1.9 eV a molecule (47% to 57% of the mean size). Their spread doesn't show this error, and how it's shared among the steps is unknown.", "That check is of clean faces. Among spectators only two values were checked, water's binding among O on Ru and CO's barrier to burning among O on Rh (with 0.44 of a layer, against the measured 0.5), and the mean absolute error was 0.18 eV (20% of the mean size) in rev-vdW-DF2, 0.33 (37%) in r²SCAN+rVV10, 0.18 (21%) in optB88-vdW and 0.27 (30%) in RPBE. These are too few for a pass.", "A lower arrangement may exist. A fragment that is no step's reactant has seldom had such a start.", "Of 161 random states and tops on covered faces, a search twice as long from another seed found one lower by over 0.1 eV for 29 (18%), by 1.12 eV at most, and only a higher one for 25. It found one for 1 of the 2 that had none.", "In 14 random cases with no spin in the narrower cells, VASP's r²SCAN+rVV10 gave the saddles' heights over their two ends within 0.008 eV of this program's on average (1.0% of their mean size), and 0.04 eV at worst."], "outcome": "On the lowest proposed path DFT found no saddle, and its products relaxed straight back to the reactants. The path may rise further, so the barrier is a lower bound for it. The top is no stationary point: DFT relaxed it with its reacting coordinates held where PET-MAD's path was highest, and with springs on any other bond within the adsorbate that was about to part.", "top_above_the_reactants_eV": {"covered": {"rev-vdW-DF2": 0.29, "r²SCAN+rVV10": 0.33, "optB88-vdW": 0.28, "RPBE": 0.29, "range": "0.05 eV, 17% of their mean size (0.05 eV without RPBE)"}}, "top_above_the_free_molecule_eV": {"covered": {"rev-vdW-DF2": -2.86, "r²SCAN+rVV10": -3.35, "optB88-vdW": -2.78, "RPBE": -0.67, "range": "2.68 eV, 111% of their mean size (0.57 eV without RPBE)", "signs": "agree"}}, "rates": {"about": "By transition-state theory, at kT/h over the highest in free energy of the top and the two sides, with no tunnelling, diffusion or count of equivalent paths. Where two fragments meet, a constant is per site, and is to be multiplied by both coverages. The adsorbate's atoms vibrate harmonically on a rigid slab, with imaginary modes and those under 50 cm⁻¹ raised to that, which understates the entropy of what is loosely bound. They leave out the layer's own vibrations and the entropy of its arrangements. The products apart have no energy here, so no rise to them is counted.", "°C": [200, 300, 400], "forward": {"rev-vdW-DF2_zero_point_change_to_the_top_eV": -0.01, "rev-vdW-DF2_prefactor_over_the_top_at_300_°C_per_s": "3.0e+12", "log10_rate_constant_per_s": {"rev-vdW-DF2": [9.5, 10.0, 10.4], "r²SCAN+rVV10": [9.1, 9.7, 10.1], "optB88-vdW": [9.6, 10.1, 10.5], "RPBE": [9.5, 10.1, 10.4], "range": [0.5, 0.4, 0.4], "range_without_RPBE": [0.5, 0.4, 0.4]}}, "from_the_gas": {"about": "Of an ideal gas that is trapped at every collision, and then either leaves or takes this step, on 15 sites a nm². It assumes a free way to where the path begins, which may be a ready hole in the layer, so the real chance may be orders of magnitude lower.", "collisions_per_site_and_s_at_10_Pa": [5800.0, 5300.0, 4900.0], "log10_chance_per_collision_if_the_way_in_is_free": {"rev-vdW-DF2": [0.0, 0.0, 0.0], "r²SCAN+rVV10": [0.0, 0.0, 0.0], "optB88-vdW": [0.0, 0.0, 0.0], "RPBE": [-0.1, -0.5, -1.2], "range": [0.1, 0.5, 1.2], "range_without_RPBE": [0.0, 0.0, 0.0]}}}, "in_rev-vdW-DF2": {"apart": {"RhCl(CO)2*": "Rh to 5 Rh; C to 1 Rh; Cl to 2 Rh", "Cl*": "Cl to 2 Rh"}, "along_the_path": {"before": {"eV_against_the_top_on_the_structures_mesh": -0.27, "parting_Rh1–Cl6_Å": 2.56, "bonded": "Rh to 5 Rh; C to 1 Rh; Cl to 3 Rh"}, "top": {"eV_against_the_top_on_the_structures_mesh": 0.0, "parting_Rh1–Cl6_Å": 3.91, "bonded": "Rh to 5 Rh; C to 1 Rh; Cl to 3 Rh"}}, "at_the_top": {"bonds_to_the_slab_Å": {"Rh1–Rh(s)": [2.61, 2.64, 2.71, 2.71, 2.77], "C2–Rh(s)": [2.03], "Cl6–Rh(s)": [2.43, 2.49, 2.52]}, "own_bonds_Å": {"Rh1–C2": 1.99, "C2–O3": 1.17, "Rh1–C4": 1.87, "C4–O5": 1.15}, "bader_charge_e": -0.39, "bader_charges_e": {"Rh1": 0.26, "C2": 0.86, "O3": -1.06, "C4": 0.99, "O5": -1.09, "Cl6": -0.34}, "work_function_eV": {"the_layer_alone": 5.68, "with_it": 6.01}, "wavenumbers_cm-1": "48 65 78 89 93 134 134 142 206 227 347 379 384 415 453 460 1836 2001", "to_the_nearest_spectators_Å": ["O5–Cl(l) 3.35", "C2–Cl(l) 3.43", "Cl6–Cl(l) 3.50"], "structure_Å": "Rh1 0.00 0.00 0.80; C2 0.52 -1.70 1.67; O3 1.07 -2.09 2.63; C4 -0.34 0.98 2.36; O5 -0.52 1.53 3.35; Cl6 3.77 0.68 1.59; Rh(s) -1.14 0.81 -1.53; Rh(s) 0.92 -0.89 -1.51; Rh(s) 1.27 1.64 -0.79; Rh(s) -0.37 -2.59 0.08; Rh(s) -2.49 -0.88 -0.03; Rh(s) 3.35 -0.02 -0.76; Rh(s) 3.74 2.51 0.00; Rh(s) 5.79 0.73 0.09; Cl(l) -0.04 4.46 1.79; Cl(l) -1.79 -4.20 1.25; Cl(l) 3.83 -2.72 0.78"}}, "notes": ["On the clean face's lowest proposed path DFT found no saddle, as it only falls towards the products, so there is no top to compare."], "doubts": ["The barrier to getting through the layer from the gas has no estimate here, and may be what limits this step.", "Some of these results are doubtful; see the notes after them."], "notes_on_the_results": {"doubts": ["In rev-vdW-DF2 2 of 5 starts of RhCl(CO)2* on the clean face didn't stay as they were. The lowest of those became Rh(CO)2* + Cl*, 0.30 eV below the given state, which may be short-lived.", "On PET-MAD 28 of 112 starts of RhCl(CO)2* on the clean face broke up, so it may split as it lands. Its state is only the lowest that stayed whole."]}, "run_times": ["a search for a fragment's layers with the learned potential PET-MAD (90 atoms): 3,252 s on 16 vCPUs (AMD EPYC).", "anneals by molecular dynamics, and relaxations with a learned potential, and not DFT (78 atoms): 102 s on one shared H100.", "relaxations with a learned potential, and not DFT (78 atoms): 1 s on one shared H100.", "rev-vdW-DF2 relaxation of a slab in our DFT code, 4 runs (78 atoms): 85 to 139 s each on 16 vCPUs (AMD EPYC).", "rev-vdW-DF2 single point on a slab in our DFT code, with a search for lower electronic states, 3 runs (78 to 84 atoms): 26 to 627 s each on 16 vCPUs (AMD EPYC, Intel Xeon).", "a search for a fragment's poses with the learned potential PET-MAD (78 atoms): 1,270 s on 16 vCPUs (AMD EPYC).", "a search for a step's saddles with the learned potential PET-MAD, 2 runs (78 to 84 atoms): 686 to 1,731 s each on 16 vCPUs (AMD EPYC, Intel Xeon).", "a search for a fragment's poses among spectators with the learned potential PET-MAD (84 atoms): 1,253 s on 16 vCPUs (Intel Xeon).", "rev-vdW-DF2 search for a saddle and its ends in our DFT code, with the learned potential PET-MAD choosing the steps (84 atoms): 1,468 s on 16 vCPUs (AMD EPYC).", "r²SCAN+rVV10 single point on a slab in our DFT code, with a search for lower electronic states, 2 runs (78 to 84 atoms): 249 to 255 s each on 16 vCPUs (AMD EPYC, Intel Xeon).", "optB88-vdW single point on a slab in our DFT code, with a search for lower electronic states, 2 runs (78 to 84 atoms): 74 to 89 s each on 16 vCPUs (AMD EPYC, Intel Xeon).", "RPBE single point on a slab in our DFT code, with a search for lower electronic states, 2 runs (78 to 84 atoms): 60 to 65 s each on 16 vCPUs (AMD EPYC).", "rev-vdW-DF2 force constants of an adsorbate by finite differences in our DFT code (84 atoms): 654 s on 16 vCPUs (AMD EPYC)."]}